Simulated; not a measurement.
{"material": "amorphous W₄₀Pb₃₆Te₂₄ oxide", "nominal_atomic_percent": {"O": 67.11, "Pb": 11.84, "Te": 7.89, "W": 13.16}, "how_its_cells_were_made": "The learned potential PET-MAD-S 1.6 cooled 6 melts of about 101 atoms (starting temperature 3800 to 4400 K) at 84 to 97 K/ps, with its pressure corrected to DFT's, to 45% of their starting temperature, and then to 300 K in a few ps. VASP, in r²SCAN+rVV10 without spin, then relaxed each glass's atoms and volume at 0 K. Springs kept the hot anions from pairing. So fast a quench leaves more disorder than a real glass has, and the composition may really crystallise or unmix.", "cell": "Number 5 of 6. One cell's values scatter about the glass's.", "atoms_in_the_cell": {"O": 67, "Pb": 12, "Te": 8, "W": 13}, "structure": {"method": "A learned potential's quench, last relaxed in r²SCAN+rVV10 by our DFT code.", "cubic_cell_side_angstrom": 11.925, "positions_angstrom": {"O": [[2.89, 7.32, 2.48], [1.29, 3.05, 0.41], [2.49, 4.97, 7.29], [4.33, 5.13, 4.11], [4.62, 0.5, 8.68], [5.57, 6.64, 2.67], [3.48, 8.56, 4.98], [2.2, 3.06, 9.7], [0.23, 5.34, 2.44], [5.63, 1.86, 4.43], [9.86, 11.58, 11.51], [4.45, 2.99, 8.61], [6.99, 4.09, 4.39], [6.98, 5.01, 10.84], [6.12, 7.79, 9.99], [11.6, 1.0, 6.71], [11.57, 5.84, 5.96], [7.29, 7.28, 0.48], [8.16, 2.13, 2.73], [10.61, 4.14, 0.33], [10.42, 11.15, 9.01], [4.56, 6.41, 0.25], [9.45, 6.2, 8.62], [10.21, 6.99, 1.12], [9.98, 8.41, 3.63], [7.37, 0.55, 9.28], [1.8, 0.53, 5.03], [9.71, 10.44, 6.01], [5.61, 3.82, 2.13], [3.28, 10.78, 6.86], [5.77, 2.63, 10.91], [8.36, 0.63, 6.82], [11.14, 10.35, 1.64], [4.86, 5.44, 9.6], [1.64, 0.22, 8.64], [3.0, 0.85, 10.68], [7.71, 10.4, 11.06], [3.2, 9.67, 0.92], [9.39, 7.05, 6.08], [7.32, 9.04, 5.81], [0.02, 3.39, 7.7], [5.99, 6.22, 5.9], [5.03, 8.61, 7.48], [0.73, 10.44, 6.71], [0.3, 5.96, 8.32], [10.53, 0.76, 3.57], [2.9, 0.4, 1.14], [8.22, 9.5, 8.6], [3.14, 10.06, 10.12], [2.28, 8.17, 7.71], [1.76, 9.57, 3.09], [6.33, 11.17, 7.01], [0.94, 10.86, 11.59], [10.99, 8.44, 7.93], [0.67, 6.05, 11.58], [1.27, 3.76, 5.16], [10.06, 8.86, 10.75], [7.12, 3.61, 8.46], [3.03, 2.1, 3.16], [5.73, 1.15, 1.73], [2.62, 1.73, 7.12], [7.76, 11.36, 4.28], [5.1, 11.3, 11.56], [3.77, 11.23, 3.54], [11.69, 1.52, 10.5], [10.22, 3.49, 4.11], [7.79, 6.69, 3.82]], "Pb": [[2.6, 6.22, 9.22], [0.66, 9.87, 9.1], [11.23, 10.42, 4.31], [5.8, 10.13, 9.37], [7.27, 7.44, 7.53], [0.3, 3.14, 3.07], [3.67, 3.07, 5.3], [8.96, 8.91, 1.26], [7.22, 0.75, 11.65], [10.13, 1.44, 8.5], [3.59, 2.53, 0.59], [0.91, 8.78, 1.09]], "Te": [[3.62, 9.24, 3.04], [9.66, 6.68, 4.22], [11.47, 11.89, 0.49], [9.29, 1.9, 4.34], [2.29, 0.36, 3.03], [6.63, 1.03, 7.62], [0.49, 3.24, 10.66], [3.95, 5.8, 2.15]], "W": [[0.82, 4.58, 6.72], [7.96, 10.69, 5.87], [9.19, 10.16, 9.97], [3.16, 1.53, 8.91], [6.17, 6.57, 11.27], [5.81, 3.85, 9.58], [10.72, 6.76, 7.58], [6.2, 5.66, 4.28], [3.35, 11.05, 11.59], [1.25, 0.22, 6.74], [6.3, 2.35, 2.88], [11.37, 5.64, 0.85], [3.5, 9.05, 6.73]]}}, "density": {"method": "The volume that VASP's r²SCAN+rVV10 gave after the learned potential's quench.", "known_error": "It was 4% from the measured density (root mean square) in 45 oxide glasses and dense films.", "g_per_cm3": 6.82}, "thermal_conductivity": {"method": "Calculated by the harmonic theory of Allen and Feldman, in r²SCAN+rVV10 without spin, by our plane-wave PAW DFT code. That relaxed the cell's atoms again at its volume, to 0.003 eV/Å, and found its force constants by perturbation theory, at 500 eV and Γ. They were interpolated to 4×4×4 wavevectors, with the long-ranged forces of the Born charges. A mode's diffusivity sums its couplings to the others by the heat flux, and we gave that sum's delta function a Gaussian's standard deviation of 0.88 meV, which is four spacings of the lower half of the modes. The modes have Bose–Einstein statistics, and the structure is frozen at every temperature. Anharmonicity, the long free paths of sound waves, any electrons' heat and a film's interfaces are left out.", "known_error": "It usually reads low, and it failed its check on films. For about 55 bulk oxide glasses at room temperature, it gave a median 0.8 of the measured value, and 0.65 to 1.1 for eight in ten. About a quarter of those were measured as diffusivities, which we multiplied by our own heat capacities. For 19 oxide and nitride films the median was 0.8 too, but that range was 0.5 to 1.6, and it predicted the changes between one laboratory's films no better than assuming none. In–Zn and In–Ga–Zn oxides read 0.45 to 0.75, and no oxide of Hf or Zr could be checked. Other temperatures are nearly unchecked, and the cold values can be much lower still, as Si₃N₄'s was at 100 K.", "at_300_k_w_per_m_k": 0.373, "along_x_y_and_z_at_300_k_w_per_m_k": [0.348, 0.367, 0.405], "by_temperature_w_per_m_k": {"100 K": 0.239, "150 K": 0.292, "200 K": 0.328, "250 K": 0.354, "300 K": 0.373, "400 K": 0.399, "500 K": 0.415, "600 K": 0.424}}, "dielectric_response": {"method": "Perturbation theory in r²SCAN+rVV10 by our DFT code, on a shifted 2×2×2 mesh, with the ions' part from the harmonic modes at Γ. One soft mode can dominate that part in a cell.", "known_error": "These weren't themselves checked against measurements. In 356 oxide cells both constants were a median 2% above those of a method in VASP, whose static constant erred by about 25% against measured oxides. That one was 1.6 to 1.8 times too high for five of nine films with much La or Zr, and only 0.4 to 0.6 of the four highest measured constants, those of Nb₂O₅, SrTa₂O₆, LaLuO₃ and a bismuth borate.", "electronic_dielectric_constant": 4.15, "static_dielectric_constant": 18.7, "mean_born_charges_e": {"O": -2.1, "Pb": 3.41, "Te": 4.12, "W": 5.13}}, "run_times": ["r²SCAN+rVV10 relaxation, perturbation theory with a field and Allen–Feldman sums in our DFT code (100 atoms): 699 s on 16 vCPUs (AMD EPYC)."]}